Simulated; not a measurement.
{"property": "adsorption energy", "adsorbate": "RuCp2", "adsorbate_name": "bis(cyclopentadienyl)ruthenium", "adsorbate_formula": "C10H10Ru", "surface": "TiN(111), with a full layer of O in the places of the next N, and H on one O in three", "series": ["Adsorption of compounds of Ru on TiN(111), with a full layer of O in the places of the next N, and H on one O in three, changing the ligands", "Adsorption of the compounds MCp2 on TiN(111), with a full layer of O in the places of the next N, and H on one O in three, changing the central atom M", "Adsorption of RuCp2 on the metals, nitrides and oxides that meet in selective deposition, changing the surface", "Adsorption of RuCp2 on TiN(111), changing how the surface is ended"], "definition": "The energy of the slab with one adsorbate, less those of the relaxed clean slab and the free adsorbate, so that a negative one means binding. It has no zero-point, thermal or spin–orbit term.", "method": "Plane-wave PAW DFT, with a dipole correction and Gaussian smearing of 0.2 eV, extrapolated to none. r²SCAN+rVV10 relaxed the slabs at a cutoff of 570 eV with a shifted 2×2 mesh, and their energies are single points with a shifted 3×3 mesh. rev-vdW-DF2 and vdW-DF2 each relaxed the lowest structure and its references again, with no search of its own (so a looser form may be lower in it) and with the slab scaled to its own lattice, at 510 eV (570 for vdW-DF2). The free adsorbate is in a box, at Γ with 0.01 eV of smearing, relaxed from a conformer that the learned potential OrbMol chose. The DFT code's cutoffs are the middle of a smooth edge, and its single points have its search for lower electronic states. The slab's runs have no spin, and that with the adsorbate was tested for a magnetic state.", "slab": "The slab was cut from the bulk crystal, with 7 atomic layers, of which 4 are Ti. The lowest 3 are held at the bulk's places. A held layer of O covers its back. Its cell has 48 Ti, 36 N, 24 O and 4 H, and one adsorbate on one side, which is 1.08 per nm².", "search": "The learned potential PET-MAD with D3 and another learned potential proposed poses from 240 starts and 48 further moves. DFT took a few steps in 14 trials, and went on to relax 2. The search was for the whole molecule, and didn't look for its reactions, whose products may lie much lower. A further search with PET-MAD, from 80 more starts, let the molecule's ligands slip on its metal, and DFT's trials include its best whole poses. Starts were put in contact, so a barrier may lie between the gas and a structure here.", "known_errors": "This sort of face wasn't checked against measurements. On others r²SCAN+rVV10 mostly bound small adsorbates too strongly, with mean errors of 23% for atoms, radicals and CO on bare metals, 31% for other molecules there and 41% on bare conducting compounds. Against the RPA on its own structures, on Cu, Ru, Mo and TiN, r²SCAN+rVV10 bound molecules more strongly by 0.42 eV on average (44%, in 38 cases), and atoms and radicals by 0.45 eV (12%, in 17). rev-vdW-DF2 did so by 21% and 13%. In 70 random cases, two searches that were at least as thorough as this one differed by over 0.05 eV in five (by up to 1.2 eV, or about 50%), and in a sixth only one of them found a minimum with the molecule whole. So a lower structure is missed in a few per cent or more. In 25 cases, 1.3 to 2 times the area moved the energy by 0.02 eV on average (1%), and 0.19 at most. On ten metallic faces two more held layers moved CO's and O's energies by 0.06 eV on average (2%), and by 0.13 at most.", "notes": ["The full, ordered layer is an idealised ending."], "adsorption_energy_eV": {"r²SCAN+rVV10": -0.94, "rev-vdW-DF2": -0.8, "vdW-DF2": -0.76}, "agreement": "The 3 functionals agree on the sign. They span 0.18 eV, or 19% of r²SCAN+rVV10's value.", "log10_of_the_desorption_rate_per_s": {"about": "Only an estimate, which takes the binding energy for the barrier. Its prefactor of 1e16 per second is assumed, and could be off by two or three powers of ten. Each 0.1 eV of error in the energy is about another, and r²SCAN+rVV10 mostly binds too strongly, so the true rate is probably higher, and may lie outside the range. A reaction may come first.", "150 °C": {"r²SCAN+rVV10": 5, "range_over_the_functionals": [5, 7]}, "300 °C": {"r²SCAN+rVV10": 8, "range_over_the_functionals": [8, 9]}}, "in_r²SCAN+rVV10": {"geometry": {"about": "A bond here is a distance within 0.4 Å of the sum of two covalent radii, or 0.3 Å with H.", "binding": "No atom of it is within bonding distance of the surface, and it has no ordinary hydrogen bond.", "pair_that_comes_nearest_to_a_bond_ang": {"adsorbate Ru to surface H": 2.69}, "height_of_its_lowest_C_over_the_outermost_O_ang": 2.81, "its_most_changed_bonds_free_and_adsorbed_ang": {"Ru–C": [[2.178, 2.193], [2.177, 2.192], [2.177, 2.192], [2.178, 2.193]]}, "largest_move_in_the_slab_but_for_H_ang": {"Ti": 0.02}, "shortest_distance_to_its_periodic_images_ang": 5.44}, "parts_of_the_energy_eV": {"straining_the_slab": 0.02, "straining_the_adsorbate": 0.02, "between_its_periodic_images_without_the_slab": -0.02, "joining_the_two_in_those_shapes": -0.96}, "rVV10's_term_within_the_whole_eV": -0.52, "bader_charges_e": {"net_on_the_adsorbate's_atoms": 0.04}, "dipole_of_the_free_adsorbate_debye": 0.0, "work_function_clean_and_covered_eV": [3.53, 3.45], "structure": {"about": "In Å, from the slab's nearest atom, with z along the outward normal.", "cell_ang": [[10.347, 0.0, 0.0], [-5.174, 8.961, 0.0], [0.0, 0.0, 31.0]], "adsorbate": ["Ru -2.59 1.47 3.79", "C -0.45 1.36 4.19", "C -1.05 2.33 5.06", "C -1.61 3.36 4.24", "C -1.36 3.04 2.88", "C -0.64 1.80 2.84", "H 0.06 0.46 4.50", "H -1.07 2.29 6.13", "H -2.13 4.24 4.60", "H -1.65 3.63 2.02", "H -0.30 1.29 1.96", "C -3.56 -0.44 4.19", "C -3.84 -0.06 2.85", "C -4.56 1.18 2.88", "C -4.72 1.56 4.24", "C -4.10 0.56 5.06", "H -3.03 -1.32 4.51", "H -3.56 -0.62 1.96", "H -4.93 1.72 2.02", "H -5.22 2.45 4.60", "H -4.05 0.56 6.14"], "nearest_atoms_of_the_slab": ["O 0.00 0.00 0.00", "O -2.59 -1.50 0.00", "O -2.59 4.48 0.00", "O -5.18 2.98 0.00", "H -2.60 1.49 1.11", "O 0.00 2.98 -0.01", "O -5.18 0.00 -0.01", "O -2.59 1.49 0.12", "H -5.17 -2.99 1.08", "H 2.57 1.48 1.08", "Ti -1.69 3.04 -1.02", "Ti -4.38 1.49 -1.02", "Ti -4.27 -1.43 -1.03", "Ti 0.79 1.50 -1.03", "O -5.18 -2.99 0.11", "O -7.76 1.49 0.11", "Ti -1.69 -0.06 -1.01", "Ti -6.86 3.06 -1.02", "Ti -1.80 5.97 -1.02"]}}, "as_the_other_functionals_relaxed_it": {"rev-vdW-DF2": {"lattice_longer_by_percent": 0.1, "distance_from_its_Ru_to_H_ang": 2.71}, "vdW-DF2": {"lattice_longer_by_percent": 2.5, "distance_from_its_Ru_to_H_ang": 2.85}}, "orbital_levels_from_the_vacuum_eV": {"about": "An empty level within 1.2 eV of the vacuum is left out.", "r²SCAN+rVV10": {"free_adsorbate": {"highest_filled": -4.82}}}, "runs_below": "They are those on the slab with its adsorbate, and any that ran out of memory. The references' had like inputs, and are left out with their warnings. The first steps were stopped after six on purpose, which the DFT code can call a failure.", "run_times": ["relaxations with a learned potential, and not DFT (133 atoms): 45 s on one shared H100.", "search for poses with the learned potential PET-MAD-S 1.6.0 and D3, 2 runs (133 atoms): 1,353 to 1,602 s each on 16 vCPUs (AMD EPYC).", "r²SCAN+rVV10 first steps from several poses in the DFT code, 4 runs (133 atoms): 608 to 3,042 s each on 8 vCPUs (AMD EPYC, Intel Xeon).", "r²SCAN+rVV10 relaxation, 2 runs (133 atoms): 102 to 512 s each on 8 vCPUs (AMD EPYC).", "r²SCAN+rVV10 single point (133 atoms): 1,383 s on 16 vCPUs (AMD EPYC).", "run in the DFT code that needed more memory: 444 s on 8 vCPUs (AMD EPYC).", "rev-vdW-DF2 relaxation (133 atoms): 444 s on 8 vCPUs (AMD EPYC).", "rev-vdW-DF2 single point (133 atoms): 154 s on 8 vCPUs (AMD EPYC).", "vdW-DF2 relaxation (133 atoms): 850 s on 8 vCPUs (AMD EPYC).", "vdW-DF2 single point (133 atoms): 102 s on 16 vCPUs (AMD EPYC)."]}